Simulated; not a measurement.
{"formula": "Sr2NiMoO6", "space_group": "P2_1/c", "property": "electric field gradients and quadrupole couplings", "method": {"name": "r²SCAN+U (U = 2.4 eV on Ni and 2.7 eV on Mo)", "program": "our DFT code", "known_error": "In our tests on 74 crystals, none a known magnet or with a U, 83 quadrupole couplings lay typically 10% from the measured ones, but small ones can be far off, and in four salts with nearly degenerate d orbitals Fe's Mössbauer splittings were mostly 1.6 to 3 times too large."}, "notes": ["The gradients are for atoms at rest. Vzz is the tensor's principal value of largest size. A coupling is the size of eQVzz/h, for the isotope's tabulated quadrupole moment Q (Stone, IAEA, INDC(NDS)-0833, 2021). A site's number counts its element's sites in the structure's order.", "The gradient at Ni is less sure than the known error says. In our repeats of gradients over 0.3 × 10²¹ V/m² that passed our other checks, our DFT code's and VASP's sizes differed by over a quarter at 17 of 48 sites of Ni and 12 of 44 of Ir, against 4% of all others.", "The gradients are those of the magnetic state, whose order, uneven filling of the orbitals or slight distortion can give a site a gradient or an asymmetry that the structure's symmetry forbids. Where it makes a site's atoms differ, the largest is given. An NQR line leaves out the hyperfine field of that order, which would split it.", "The remaining notes are on the crystal's structure and ground state.", "In our tests on oxides of divalent Mn or Ni, the gap in r²SCAN with a U was mostly too narrow, by up to 1.8 eV.", "r²SCAN+U can choose the wrong magnetic order, or give one to a crystal that really has none."], "structure": {"cell": {"a": 5.588, "b": 5.557, "c": 9.639, "beta": 125.39}, "sites": [["Sr", "4e", 0.2515, 0.0105, 0.7495], ["Ni", "2a", 0, 0, 0], ["Mo", "2d", 0.5, 0, 0.5], ["O", "4e", 0.2125, 0.0032, 0.2589], ["O", "4e", 0.2683, 0.7265, 0.024], ["O", "4e", 0.299, 0.2426, 0.024]], "relaxed_in": "r²SCAN+U (U = 2.4 eV on Ni and 2.7 eV on Mo)", "starting_structure": "a calculated one from the Alexandria database"}, "values": {"sites": {"Sr": {"Vzz_1e21_V_per_m2": -2.63, "asymmetry": 0.31, "isotope": "87Sr", "quadrupole_coupling_size_MHz": 19.4, "highest_NQR_line_MHz": 3.21}, "Ni": {"Vzz_1e21_V_per_m2": -0.114, "asymmetry": 0.47, "isotope": "61Ni", "quadrupole_coupling_size_MHz": 0.448, "highest_NQR_line_MHz": 0.232}, "Mo": {"Vzz_1e21_V_per_m2": 0.63, "asymmetry": 0.64, "isotope": "95Mo", "quadrupole_coupling_size_MHz": 0.335, "highest_NQR_line_MHz": 0.094}, "O1": {"Vzz_1e21_V_per_m2": 2.97, "asymmetry": 0.26, "Vzz_axis": "along its bonds to Mo and Ni", "isotope": "17O", "quadrupole_coupling_size_MHz": 1.84, "highest_NQR_line_MHz": 0.544}, "O2": {"Vzz_1e21_V_per_m2": 2.94, "asymmetry": 0.16, "Vzz_axis": "along its bonds to Mo and Ni", "isotope": "17O", "quadrupole_coupling_size_MHz": 1.82, "highest_NQR_line_MHz": 0.544}, "O3": {"Vzz_1e21_V_per_m2": 2.97, "asymmetry": 0.17, "Vzz_axis": "along its bonds to Mo and Ni", "isotope": "17O", "quadrupole_coupling_size_MHz": 1.84, "highest_NQR_line_MHz": 0.549}}}, "ground_state": {"method": "r²SCAN+U", "program": "our DFT code", "energy_above_hull_meV_per_atom": 0, "magnetic_order": "antiferromagnetic"}, "notes_on_the_results": {"notes": ["By Löwdin's projections, O1's p orbital along the axis of Vzz holds 1.62 electrons, and the two across it 1.67 each on average; O2's p orbital along the axis of Vzz holds 1.62 electrons, and the two across it 1.68 each on average; O3's p orbital along the axis of Vzz holds 1.62 electrons, and the two across it 1.68 each on average. These counts move charge from anions to cations, so they compare only between sites with like neighbours, and to about 0.03 electron. In our tests an imbalance of under 0.2 electron followed the gradient poorly."]}, "run_times": {"this_property": ["Our DFT code, r²SCAN+U single point with electric field gradients (40 atoms, 80 k-points, spin-polarised): 23 s on 16 vCPUs (AMD EPYC).", "Our DFT code, r²SCAN+U single point (40 atoms, 80 k-points, spin-polarised): 86 s on 16 vCPUs (Intel Xeon).", "Together these used 29 vCPU-minutes."]}}